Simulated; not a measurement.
{"formula": "LuTaO4", "space_group": "I4_1/a", "property": "point defect", "of": {"defect": "N on O's site"}, "method": {"name": "r²SCAN supercell at one k-point, searched from several starting structures in PBEsol, relaxed in VASP, given its energies by single points in our DFT code, corrected for its size, and set against HSE06's band edges", "program": "VASP 6.6.1 for the supercells' structures, with our DFT code for their energies, our DFT code for the band edges and the permittivity, and pydefect 0.10.1 for the correction", "known_error": "Twenty-four acceptors' levels were 0.26 eV from measured ones on average, and mostly too deep; formation energies were 0.5 eV off for Schottky and Frenkel pairs, nearly all in halides, and a like calculation of neutral oxygen vacancies was 0.8 eV off. All those tests but the oxygen vacancies' had VASP's energies for the supercells, and not our DFT code's. The cells weren't relaxed again in our DFT code, which would usually change the energies only slightly. A capture's relaxation and emission peak are more sensitive to that."}, "notes": ["Charges from +3 to −1 were calculated, in a supercell of 60 atoms whose images lie 9.7 Å apart. There, at one mean-value k-point, away from Γ, VASP relaxed 16 defect structures with PBEsol, and then, with r²SCAN, the best at each charge that the defect held. A relaxation stops, often at its first step in the second functional, once it is predicted to gain under 4 meV more in the first or 8 meV in the second, and that gain is counted. One that runs out of steps may have up to 50 meV left. The size correction (after Kumagai and Oba) uses a static permittivity of 16 to 25 by axis.", "No charge more positive than +3 was calculated, though it may reach one, so a level may be missing, and the formation energy too high. Only the nearest neighbours are listed, so longer bonds may be left out. In such a compound of Ta, HSE06's gap may be too wide as well as too narrow, and the levels' depths err with it. The edges' error also passes into the formation energies of charged states, and of those with a shallow or localised carrier.", "The remaining notes are on the crystal's structure and ground state.", "In a wide-gap oxide of Ti, V, Nb, Ta, Mo or W, the gap in r²SCAN is typically 0 to 15% below the measured edge of absorption, by our tests."], "values": {"host_band_gap_eV": 6.01, "stable_charges": null, "transition_levels": [{"charges": "+3/+2", "above_valence_band_eV": null, "below_conduction_band_eV": null}, {"charges": "+2/-1", "above_valence_band_eV": null, "below_conduction_band_eV": null}], "formation_energy_with_fermi_level_at_valence_band_top_eV": {"+3": null, "+2": null, "+1": null, "0": 2.59, "-1": 4.37}, "formation_energy_with_fermi_level_in_mid_gap_eV": 1.37, "growth_for_these_energies": {"favours_the_defect": "most", "chemical_potentials_from_elements_at_0_K_eV": {"N": -1.03, "O": -3.89}, "in_equilibrium_with": ["N₂ gas at 1000 K and 1 bar", "solid Lu₂O₃ from the Materials Project", "solid TaN from the Materials Project"]}, "unpaired_electrons": {"+3": null, "+2": null, "-1": 0}, "capture_of_a_carrier": {"charge_before": 0, "captures": "electron", "zero_phonon_line_eV": 4.23, "relaxation_energy_eV": 1.48, "mean_phonon_energy_meV": 50, "huang_rhys_factor": null, "classical_barrier_to_nonradiative_capture_eV": null, "emission_peak_if_radiative_eV": 2.74, "emission_width_at_300_K_eV": 0.74}}, "structure": {"origin_choice": 2, "cell": {"a": 5.134, "c": 10.794}, "sites": [["Lu", "4a", 0, 0.25, 0.125], ["Ta", "4b", 0, 0.25, 0.625], ["O", "16f", 0.1848, 0.0007, 0.2834]], "relaxed_in": "r²SCAN", "starting_structure": "a guess, made by putting other elements into another crystal's structure, and relaxing or resizing it with learned potentials"}, "ground_state": {"method": "r²SCAN", "program": "our DFT code", "energy_above_hull_meV_per_atom": 14, "magnetic_order": "none"}, "notes_on_the_results": {"notes": ["Aligned by the mean electrostatic potential, HSE06's valence-band top lies 0.73 eV below r²SCAN's, and its conduction-band bottom 0.43 eV above r²SCAN's, whose gap is 4.85 eV with the supercell's settings. These values leave out spin–orbit coupling, which narrows the ground state's gap by 0.05 eV. Unless it is said below, a deep level stays put while those edges move, so its depth changes by that edge's shift.", "The formation energies and levels are from single points in our DFT code with r²SCAN, at the same k-point, on the structures that VASP relaxed: the perfect cell's and the defect's at charges of +3, +2, +1, 0 and −1. The elements' energies are our DFT code's too, as the chemical potentials are. The structures, the spins, the orbitals that decide which states count and the relaxation that follows a capture are VASP's. So are r²SCAN's own gap and band edges above, and the energy by which the perfect crystal traps a carrier, which therefore compares only roughly with the energies here.", "At a charge of −1, it has 2 Ta at 1.89 to 2.24 Å and 2 Lu at 2.30 to 2.33 Å, where O had 1 Ta at 1.88 Å and 2 Lu at 2.29 to 2.34 Å, and lies 0.3 Å off the site. At a charge of +2, with one unpaired electron and 67% of the atoms' spin on one N, it has 1 O at 1.39 Å and 1 Lu at 2.28 Å, where O had 1 Ta at 1.88 Å and 2 Lu at 2.29 to 2.34 Å (of which 1 Lu is now 3.39 Å away and 1 Ta is now 2.10 Å away), and lies 1.1 Å off the site. At a charge of +3, it has 1 O at 1.27 Å and 1 Lu at 2.35 Å, where O had 1 Ta at 1.88 Å and 2 Lu at 2.29 to 2.34 Å (of which 1 Lu is now 3.52 Å away and 1 Ta is now 2.12 Å away), and lies 1.3 Å off the site.", "At a charge of +1 it or the atoms near it can rearrange, but the best such structure that was found didn't come out stable: it has 1 O at 1.49 Å, 1 Ta at 2.00 Å and 2 Lu at 2.36 Å, where O had 1 Ta at 1.88 Å and 2 Lu at 2.29 to 2.34 Å, and one O atom has moved 1.0 Å towards the defect's site.", "At a charge of 0 the defect can capture an electron from the conduction-band bottom, which frees 4.23 eV. The atoms then move, by 7.8 amu^½ Å in mass-weighted distance, and give 1.48 eV to phonons, so the emission peaks at 2.74 eV. Of that relaxation, 0.43 eV is the correction for the cell's size, mostly for the ions' polarisation beyond it. The motion and its forces are only those within the cell. By the forces that set off that motion, the phonons' mean energy is 50 meV. That makes the band 0.64 eV wide at half its height in the cold, and 0.74 eV at 300 K. The classical barrier to capture and the Huang–Rhys factor are too sensitive to the small forces that were left on the initial structure to be given. Any error in HSE06's gap passes into these energies. This capture is at the level (0/−1), 1.78 eV above the valence-band top and 4.23 eV below the conduction-band bottom. That isn't among the levels above, since the state at a charge of 0 didn't come out stable. In that state, with one unpaired electron and 65% of the atoms' spin on one N, it has 1 Ta at 1.95 Å and 2 Lu at 2.33 Å, where O had 1 Ta at 1.88 Å and 2 Lu at 2.29 to 2.34 Å. Stiff modes rule the phonons' mean energy, and far softer ones the atoms' motion, so a Huang–Rhys factor made from that energy couldn't be trusted. The electron is taken from its band's edge, though by this method it first traps itself in this crystal, by 0.82 eV, which would lower the zero-phonon line by as much. In our tests in GaN, this method's emission peaks were 0.15 to 0.9 eV too low.", "N₂ and O₂ are taken as no richer than at 1000 K and 1 bar, and all else is at 0 K. With the Fermi level near enough to the valence-band top, or less than 1.64 eV below the conduction-band bottom, its energy is below zero, so it would form until it had pushed the Fermi level back.", "With two or more holes, this defect may have a lower structure than the search found, since the atoms around it can then bond or move in more ways than were tried. So the values that this is likeliest to change aren't given, and the others are for the structures that were found.", "The remaining notes are on the crystal's structure and ground state.", "The crystal lies 14 meV per atom above another structure of this formula, one from the Materials Project in space group P2/c."]}, "run_times": {"this_property": ["Our DFT code, r²SCAN single point (12 atoms, 75 k-points): 9 s on 4 vCPUs (Intel Xeon).", "Our DFT code, HSE06 single point with band energies (12 atoms, 32 k-points, bands at 2 k-points): 15 s on 16 vCPUs (AMD EPYC).", "Our DFT code, r²SCAN single point with band energies (12 atoms, 128 k-points, bands at 4 k-points): 12 s on 4 vCPUs (Intel Xeon).", "Our DFT code, r²SCAN DFPT Γ-point phonons, permittivity and Born charges with their ground state (12 atoms, 75 k-points, further k-points of its own for the field's response): 17 s on 16 vCPUs (AMD EPYC).", "pydefect, finite-size charge corrections, 19 runs: 1 to 3 s each on 4 vCPUs, summing to 41 s.", "Our DFT code, r²SCAN single point, 6 runs (60 atoms, 1 k-point): from 15 s to 48 s (spin-polarised) on 4 vCPUs (Intel Xeon), summing to 2.7 min.", "Its runs, timed or not, include those on the perfect crystal, and any on an element, but not those behind its hull of competing phases."]}}